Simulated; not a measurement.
{"formula": "Cs6ICl5", "space_group": "C2/m", "property": "refractive index and optical absorption", "method": {"name": "r²SCAN+rVV10 by independent particles, moved to HSE06's gap, without excitons, local fields, phonons or spin–orbit coupling", "program": "dft", "known_error": "In our tests on 54 crystals with direct gaps over 1.2 eV, it missed the refractive index measured below the gap by 3% on average, while Abbe numbers were about a quarter too high, and absorption near the edge was often only half the measured."}, "notes": ["If p, d or f levels of I form a band edge, spin–orbit coupling mixes them, which can brighten a weak or forbidden transition, though not one that parity forbids.", "The onsets rest on HSE06's gap, which is too narrow in such halides, and leave out excitons, which lower a real edge and so take back part of that error. In our tests on five, that gap lay from 1.5 eV under the measured edge of absorption to 0.3 above it.", "The remaining notes are on the crystal's structure and ground state.", "The gap of a halide in r²SCAN+rVV10 is typically 25 to 35% too narrow, by our tests.", "With spin–orbit coupling a gap in r²SCAN+rVV10 is usually too narrow, so it needn't be nearer the real one than the gap without."], "caution": "Some of these results are doubtful; see the notes after them.", "structure": {"cell": {"a": 8.64, "b": 14.961, "c": 8.636, "beta": 109.65}, "sites": [["Cs", "4i", 0.2666, 0, 0.7419], ["Cs", "8j", 0.236, 0.3235, 0.7396], ["I", "2a", 0, 0, 0], ["Cl", "2d", 0, 0.5, 0.5], ["Cl", "4g", 0, 0.3315, 0], ["Cl", "4h", 0, 0.1595, 0.5]], "relaxed_in": "r²SCAN+rVV10", "starting_structure": "a calculated one from the Alexandria database"}, "values": {"refractive_index_at_long_wavelengths": 1.61, "electronic_permittivity": 2.59, "refractive_index_at_589_nm": 1.63, "birefringence_at_long_wavelengths": 0.001, "birefringence_at_589_nm": 0.001, "abbe_number": 40, "onset_of_direct_absorption_at_1_per_μm_eV": 5.51, "onset_above_band_gap_eV": 0.09, "onset_of_direct_absorption_at_10_per_μm_eV": 6.22, "direct_absorption_at_589_nm_per_μm": 0, "efficiency_of_an_ideal_solar_cell_0.5_μm_thick_by_direct_absorption_percent": 0.0}, "ground_state": {"method": "r²SCAN+rVV10", "program": "dft", "energy_above_hull_meV_per_atom": 51, "magnetic_order": "none"}, "notes_on_the_results": {"notes": ["Every transition is moved up by 0.64 eV, which makes the least direct gap 5.42 eV, as in HSE06. That is also its band gap.", "The transition across r²SCAN+rVV10's least direct gap, at Γ, is weak: its Kane energy 2|p|²/m is 0.72 eV, as a mean over polarisations. The first transition at that point whose mean Kane energy is 1 eV or more lies 0.06 eV higher.", "The polarisations' onsets lie close together: their spread, from where one reaches 1 per μm to where all do, is 0.04 eV.", "Up to 12 eV, the mean ε₂, smoothed by 0.1 eV, has peaks of 3.1 at 8.9 eV and 3.0 at 9.5 eV.", "Spin–orbit coupling, which is left out, narrows the least direct gap by 0.26 eV, and may move the onsets by as much."]}, "run_times": {"this_property": ["HSE06 single point with band energies (12 atoms, 18 k-points, bands at 7 k-points): 28 s on 16 vCPUs (Intel Xeon).", "r²SCAN+rVV10 single point with independent-particle optics (12 atoms, 36 k-points, 140 bands, k·p interpolation between the k-points): 2.4 min on 4 vCPUs (Intel Xeon).", "r²SCAN+rVV10 single point with independent-particle optics (12 atoms, 36 k-points, 1 k-point for the optics, 45 empty bands): 83 s on 4 vCPUs (Intel Xeon).", "Together these used 22 vCPU-minutes."]}}